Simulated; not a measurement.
{"formula": "ZrS2", "space_group": "P-3m1", "property": "point defect", "of": {"defect": "interstitial H"}, "method": {"name": "r²SCAN+rVV10 supercell at one k-point, searched from several starting structures in PBEsol, corrected for its size, and set against HSE06's band edges, with the energies of the states that are stable or nearly so from a larger supercell of 108 atoms", "program": "VASP 6.6.1, with our DFT code for the band edges and the permittivity, and pydefect 0.10.1 for the correction", "known_error": "Hydrogen's levels were 0.07 eV from measured ones on average in eight semiconductors; formation energies were 0.5 eV off for Schottky and Frenkel pairs, nearly all in halides, and a like calculation of neutral oxygen vacancies was 0.8 eV off; those tests had no larger supercell."}, "notes": ["Charges from +1 to −1 were calculated, in a supercell of 54 atoms whose images lie 11.0 Å apart. There, at one mean-value k-point, away from Γ, VASP relaxed 13 defect structures with PBEsol, and then, with r²SCAN+rVV10, the best at each charge that the defect held. A relaxation stops, often at its first step in the second functional, once it is predicted to gain under 4 meV more in the first or 8 meV in the second, and that gain is counted. One that runs out of steps may have up to 50 meV left. The size correction (after Kumagai and Oba) uses a static permittivity of 6 to 43 by axis.", "Only the nearest neighbours are listed, so longer bonds may be left out.", "The remaining notes are on the crystal's structure and ground state.", "The gap in r²SCAN+rVV10 is typically 20 to 30% too narrow, by our tests."], "caution": "Some of these results are doubtful; see the notes after them.", "structure": {"cell": {"a": 3.674, "c": 5.862}, "sites": [["Zr", "1a", 0, 0, 0], ["S", "2d", "1/3", "2/3", 0.2461]], "relaxed_in": "r²SCAN+rVV10", "starting_structure": "a calculated one from the Materials Project"}, "values": {"host_band_gap_eV": 1.68, "stable_charges": [1, -1], "further_charges_may_be_stable": true, "transition_levels": [{"charges": "+1/-1", "above_valence_band_eV": 1.56, "below_conduction_band_eV": 0.12}], "formation_energy_with_fermi_level_at_valence_band_top_eV": {"+1": -0.05, "-1": 3.07}, "formation_energy_with_fermi_level_in_mid_gap_eV": 0.79, "growth_for_these_energies": {"favours_the_defect": "most", "chemical_potentials_from_elements_at_0_K_eV": {"H": -0.71}, "in_equilibrium_with": ["H₂ gas at 1000 K and 1 bar"]}}, "ground_state": {"method": "r²SCAN+rVV10", "program": "our DFT code", "energy_above_hull_meV_per_atom": 0, "magnetic_order": "none"}, "notes_on_the_results": {"notes": ["Aligned by the mean electrostatic potential, HSE06's valence-band top lies 0.31 eV below r²SCAN+rVV10's, and its conduction-band bottom 0.20 eV above r²SCAN+rVV10's, whose gap is 1.17 eV with the supercell's settings. Unless it is said below, a deep level stays put while those edges move, so its depth changes by that edge's shift.", "With r²SCAN+rVV10, VASP also relaxed the states that are stable or nearly so in a larger supercell, of 108 atoms whose images lie 14.0 Å apart, and corrected them likewise. That changed their energies by +0.03 eV at +1, 0.00 eV at 0 and −0.10 eV at −1. The results include those changes, while the structures and any other state's energy are the first cell's. Counting from the valence-band top, the first cell alone gave (+1/−1) at 1.62 eV.", "The level (+1/−1) takes more than one electron at once, but there the charge 0 lies 0.10 eV higher by a hydrogen-like estimate, so near that a negative U isn't shown.", "At a charge of +1, it has 1 S at 1.36 Å. At a charge of −1, it has 3 Zr at 2.07 Å and 4 S at 2.40 to 2.43 Å.", "H₂ is taken as no richer than at 1000 K and 1 bar, and all else is at 0 K. Steam and hydrogen's other gaseous compounds are counted only as solids at 0 K, so in a crystal that hydrogen reduces easily the true formation energy is higher. With the Fermi level less than 0.05 eV above the valence-band top its energy is below zero, so it would form until it had pushed the Fermi level back."]}, "run_times": {"this_property": ["Our DFT code, r²SCAN single point, 2 runs (3 atoms): 5 s (144 k-points) and 6 s (700 k-points) on 4 vCPUs (AMD EPYC).", "Our DFT code, r²SCAN single point with band energies, 3 runs (3 atoms): from 3 s (144 k-points, bands at 41 k-points) to 6 s (144 k-points, bands at 127 k-points) on 4 vCPUs (AMD EPYC), summing to 13 s.", "Our DFT code, HSE06 single point with band energies (3 atoms, 288 k-points, bands at 3 k-points): 21 s on 16 vCPUs (AMD EPYC).", "Our DFT code, r²SCAN DFPT Γ-point phonons, permittivity and Born charges with their ground state (3 atoms, 288 k-points, 288-point k-mesh for the density and further k-points of its own for the field's response): 17 s on 4 vCPUs (AMD EPYC).", "pydefect, finite-size charge corrections, 16 runs: 2 s each on 4 vCPUs (Intel Xeon), summing to 32 s.", "Its runs, timed or not, include those on the perfect crystal, and any on an element, but not those behind its hull of competing phases."]}}